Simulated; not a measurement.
{"formula": "La7Nb3W4O30", "space_group": "P-1", "property": "effective masses", "method": {"name": "r²SCAN without spin–orbit coupling or phonons, as the bare bands' conductivity masses, averaged over each edge's carriers at 300 K", "program": "The DFT code and BoltzTraP2 26.3.1"}, "notes": ["A carrier's mass is the harmonic mean over directions.", "The distance to the next band is the least at one k-point, among the states within 0.1 eV of the edge.", "Spin–orbit coupling on its heavy atoms can change the masses markedly.", "Coordinates of k are in the reciprocal axes of the conventional cell.", "The remaining notes are on the crystal's structure and ground state.", "In a wide-gap oxide of Ti, V, Nb, Ta, Mo or W, the gap in r²SCAN is typically 0 to 15% below the measured edge of absorption, by our tests."], "caution": "Some of these results are doubtful; see the notes after them.", "values": {"electron_mass_mₑ": 8.1, "electron_masses_by_direction_mₑ": {"at 31° from the normal to the bc plane": 4.5, "at 9° from [10−1]": 9.3, "at 3° from the normal to the ac plane": 23}, "electron_density_of_states_mass_mₑ": 9.1, "effective_density_of_conduction_states_at_300_K_per_cm3": 6.8e+20, "conduction_bottom_at": "near k = (−0.05, 0.14, 0.13)", "distance_to_the_next_conduction_band_eV": 0.0, "hole_mass_mₑ": 4.8, "hole_masses_by_direction_mₑ": {"at 6° from a": 2.1, "at 7° from b": 9.3, "at 2° from the normal to the ab plane": 31}, "hole_density_of_states_mass_mₑ": 7.4, "effective_density_of_valence_states_at_300_K_per_cm3": 5.1e+20, "valence_top_at": "zone-boundary point k = (0, 0.5, −0.5)", "distance_to_the_next_valence_band_eV": 0.01}, "structure": {"cell": {"a": 6.874, "b": 10.116, "c": 10.171, "alpha": 115.14, "beta": 103.41, "gamma": 102.55}, "sites": [["La", "1a", 0, 0, 0], ["La", "2i", 0.1194, 0.7579, 0.5726], ["La", "2i", 0.3576, 0.8048, 0.2343], ["La", "2i", 0.4497, 0.575, 0.8089], ["Nb", "1d", 0.5, 0, 0], ["Nb", "2i", 0.0243, 0.3884, 0.1735], ["W", "2i", 0.1475, 0.1708, 0.7878], ["W", "2i", 0.3578, 0.211, 0.3798], ["O", "2i", 0.0135, 0.2228, 0.9389], ["O", "2i", 0.0387, 0.5138, 0.6501], ["O", "2i", 0.0506, 0.802, 0.3397], ["O", "2i", 0.0693, 0.0567, 0.2825], ["O", "2i", 0.2153, 0.2765, 0.2245], ["O", "2i", 0.22, 0.6142, 0.958], ["O", "2i", 0.2231, 0.8257, 0.857], ["O", "2i", 0.2566, 0.0444, 0.6597], ["O", "2i", 0.265, 0.5454, 0.2101], ["O", "2i", 0.2889, 0.3352, 0.5363], ["O", "2i", 0.356, 0.1404, 0.9625], ["O", "2i", 0.3696, 0.3472, 0.8633], ["O", "2i", 0.3885, 0.0354, 0.1733], ["O", "2i", 0.4012, 0.657, 0.6087], ["O", "2i", 0.4958, 0.8706, 0.5239]], "relaxed_in": "r²SCAN", "starting_structure": "a calculated one from the Materials Project"}, "ground_state": {"method": "r²SCAN", "program": "dft", "energy_above_hull_meV_per_atom": 2, "magnetic_order": "none"}, "notes_on_the_results": {"notes": ["HSE06 puts the conduction bottom at zone-boundary point k = (0, 0.5, 0), so the electrons' masses may differ from these."], "on_the_method": {"known_error": "We have no test on bands as narrow as its electrons' and holes', whose masses depend strongly on the functional, and whose real carriers often hop as small polarons."}}, "run_times": {"this_property": ["r²SCAN single point with band energies, 6 runs (44 atoms, 36 k-points): from 27 s (bands at 1 k-point) to 4.1 min (bands at 320 k-points) on 16 vCPUs (Intel Xeon), summing to 12 min.", "BoltzTraP2, band interpolation and Boltzmann transport (44 atoms, 18 bands, 578 irreducible k-points): 7 s on 4 vCPUs (Intel Xeon).", "Together these used 3.2 vCPU-hours."]}}